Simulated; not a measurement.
{"formula": "Sc2Se2S", "space_group": "C2/m", "property": "band gap", "method": {"name": "HSE06, without phonons or spin–orbit coupling, but for the values that name the coupling", "program": "dft", "known_error": "In our tests on 150 semiconductors to which it gave 1 to 4 eV, HSE06 missed the measured gap by 0.3 eV on average, and was up to about 1 eV too narrow in ionic ones."}, "notes": ["The change that spin–orbit coupling makes to the gap is from HSE06 made self-consistent with it.", "In our tests on 16 gaps under 4 eV, HSE06 with the coupling was 0.2 eV narrower than measured on average, and it can be 1 eV narrower in an ionic crystal.", "Coordinates of k are in the reciprocal axes of the conventional cell."], "structure": {"cell": {"a": 6.526, "b": 11.458, "c": 6.487, "beta": 107.19}, "sites": [["Sc", "2a", 0, 0, 0], ["Sc", "2d", 0, 0.5, 0.5], ["Sc", "4g", 0, 0.3375, 0], ["Se", "8j", 0.2423, 0.164, 0.2519], ["S", "4i", 0.2745, 0, 0.7683]], "relaxed_in": "r²SCAN", "starting_structure": "a calculated one, made by putting other elements into a structure from the Materials Project or the Crystallography Open Database and relaxing it with the learned potential PET-OMat"}, "values": {"band_gap_eV": 1.53, "gap_type": "indirect", "valence_top_at": "Γ", "conduction_bottom_at": "zone-boundary point k = (0.5, 0.5, −0.5)", "least_direct_gap_eV": 2.37, "least_direct_gap_at": "zone-boundary point k = (0.5, 0.5, −0.5)", "band_gap_with_spin_orbit_eV": 1.41, "least_direct_gap_with_spin_orbit_eV": 2.34}, "ground_state": {"method": "r²SCAN", "program": "dft", "energy_above_hull_meV_per_atom": 8, "band_gap_eV": 1.01, "magnetic_order": "none"}, "run_times": {"this_property": ["HSE06 single point with band energies, 2 runs (10 atoms): 45 s (30 k-points, bands at 3 k-points) and 76 s (80 k-points, bands at 2 k-points) on 16 vCPUs (AMD EPYC).", "r²SCAN+SOC single point with band energies (10 atoms, 3×3×3 k-mesh, with a search for the band edges): 3.0 min on 16 vCPUs (AMD EPYC).", "HSE06+SOC single point with band energies (10 atoms, 30 k-points, bands at 1 k-point): 6.0 min on 16 vCPUs (AMD EPYC).", "Together these used 2.9 vCPU-hours."]}}